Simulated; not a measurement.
{"formula": "Ti2FePdCu2Al2", "space_group": "P-4m2", "property": "magnetocrystalline anisotropy and orbital moments", "method": {"name": "r²SCAN with spin–orbit coupling, in the projected form, by second variation, summed by tetrahedra", "program": "dft", "known_error": "On 20 ferromagnetic metals in our tests, given their measured structures and orders, it had the measured easy direction for 16 and the anisotropy constant within a factor of two for 10, but another order can reverse its sign. r²SCAN has no unique form for spins that can tilt. On 60 random magnets with small cells, in the DFT code but with smearing, older PAW data and coarser k-meshes, the spin–orbit part in its multicollinear form, which we trust less, differed from the projected form's by a median of 21%, and had the other sign for 6. In the projected form, second variation came within 10% of self-consistent runs for 56 of the 58 of those that had both."}, "notes": ["In the calculated order, spins are opposed in all of the Fe–Fe pairs at 4.24 Å and in none at 6.00 Å. The real crystal's pattern can be another.", "The anisotropy is for 0 K, and includes the dipolar energy. We haven't tested the orbital moments against measurements.", "The remaining notes are on the crystal's structure and ground state.", "r²SCAN puts the magnetic metals Cr, Fe and Co too low in energy beside many of their compounds, so one that has been made can seem unstable, most of all where that element is among its competing phases.", "r²SCAN can give a metal moments that are too large, or that the real one lacks, and can choose the wrong order."], "structure": {"cell": {"a": 4.243, "c": 6.093}, "sites": [["Ti", "2g", 0, 0.5, 0.2396], ["Fe", "1a", 0, 0, 0], ["Pd", "1c", 0.5, 0.5, 0.5], ["Cu", "1b", 0.5, 0.5, 0], ["Cu", "1d", 0, 0, 0.5], ["Al", "2g", 0, 0.5, 0.759]], "relaxed_in": "r²SCAN", "starting_structure": "a calculated one from the Open Quantum Materials Database"}, "values": {"anisotropy_constant_MJ_per_m3": 0.05, "anisotropy_energy_meV_per_magnetic_atom": 0.034, "easy_axis": "c", "direction_is_clear_of_the_k_point_error": true, "orbital_moments_μB": {"spins along c": {"Fe": 0.028}, "spins along a": {"Fe": 0.03}}}, "ground_state": {"method": "r²SCAN", "program": "dft", "energy_above_hull_meV_per_atom": 11, "magnetic_order": "antiferromagnetic"}, "notes_on_the_results": {"notes": ["Spin–orbit coupling is added to the collinear state by second variation. In r²SCAN the spin moments within atomic spheres are Fe ±1.94 μB.", "The easy axis is c. Spins at right angles to it, along a, cost 0.0339 meV per magnetic atom more, so K = 0.050 MJ/m³, to within about 0.002 from the k-points and how they are summed.", "In meV per magnetic atom, the energy along a less that along c is made of +0.0289 from spin–orbit coupling in second variation with smearing, +0.0006 from removing the smearing and +0.0044 from the dipolar fields between the atoms (without a sample's shape). Half the change in each element's spin–orbit energy is Ti −0.0015, Fe +0.0227, Pd +0.0071, Cu +0.0008, Al +0.0001. That splits what two elements cause together equally between them, and would add up to the first part if second order were exact.", "Orbital moments are means over a site's atoms, projected on orthogonalised (Löwdin) atomic orbitals, in second variation, and positive where parallel to the atom's spin.", "The dipolar part is summed over the spin density of the run without spin–orbit coupling. It leaves out each atom's field on itself, taking an atom to be all the points that lie nearest to it.", "In its projected form, r²SCAN sees the spin density only along the direction that is being tested, so a tilt of the spins away from that direction has no exchange field.", "The finest k-mesh has 1,728 points. The directions' energies are summed on it by tetrahedra, which have no smearing but converge more slowly with the k-mesh. The density, the spin and orbital moments and the elements' shares have a Gaussian smearing of 0.1 eV. The PAW data and the cutoff, of 561 eV, are the defaults of the DFT code."]}, "run_times": {"this_property": ["r²SCAN single point (16 atoms, 216 k-points, spin-polarised): 61 s on 8 vCPUs (Intel Xeon).", "NumPy and SciPy, dipolar sum over the spin density: 12 s on 8 vCPUs (Intel Xeon).", "r²SCAN single point with force-theorem magnetic anisotropy, continued from the converged state (16 atoms, 216 k-points, 1,728-point k-mesh for the non-self-consistent bands, spin-polarised): 11 min on 8 vCPUs (Intel Xeon).", "Together these used 1.7 vCPU-hours."]}}